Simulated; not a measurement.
{"material": "amorphous SiO₂/largely crystalline HfO₂ with an oxide layer of 50% Al and 50% Ca", "family": "dipole layers between amorphous silica and largely crystalline hafnia", "design": {"dopant": "Ca", "codopant": "Al", "share": 50}, "added_cations_1e14_per_cm2": {"Al": 3.63, "Ca": 3.63}, "method": "Learned potentials made this structure. NEP89 quenched the two films, and PET-MAD relaxed them, and then, with every mass set to 25 u, melted the middle of the stack at 5000 K, held it at 3200 K for 4.5 ps, cooled it to 1400 K in 9 ps and then to 100 K, and relaxed it. r²SCAN at 500 eV (PAW, Γ point, dipole correction) then relaxed it for up to 12 steps, towards 0.12 eV/Å. Atoms tagged 0 stayed where the potentials put them, and those tagged 2 moved as one body. The undoped stacks' and crystalline oxides' values were calculated beforehand in the DFT code, with the same PAW files. A threshold shift is the vacuum step of a blank, which is the same stack with a layer of HfO₂, less this stack's.", "check_against_measurements": "This method missed its check: for six elements, differences between mean shifts were 0.32 V off, where 0.25 was allowed and predicting no change gives 0.44. That supports a large change's direction, and not its size. The other quantities are unchecked. Measured with Al alone, in other stacks: +40 mV for each 10¹⁴/cm² (Suarez-Segovia et al., IEEE Electron Device Letters), and +0.12 V for 0.56 nm of its oxide (Zheng et al., IEEE Transactions on Electron Devices, 2022). No measured shift was compared for Ca.", "limits": "There is no silicon channel, gate metal or fixed charge, and the layer was put at the interface by hand. The potentials have no explicit long-range electrostatics. PET-MAD's energies favour large dipoles more than r²SCAN's do, so it probably exaggerates differences between layers. The slab's free faces can set its gap. The melt's height is fixed by an assumed volume for each oxide, which the added thickness mostly repeats.", "note": "This is one small glass. Its step scatters from glass to glass by 0.6 to 1.2 V, depending on the layer, so only the mean of many is a prediction. A state's shares are as the DFT code divides it among the atoms, and another division would give other shares.", "zero_of_the_shifts": "The blank only adds HfO₂ to HfO₂, which should shift nothing, yet its vacuum step lies 0.26 ± 0.05 V from that of the stack with no layer, for an unknown cause. So the zero of these shifts is unsure by about that much, and those from the blank were mostly more negative than the measured ones.", "threshold_shift_of_all_cells_V": {"mean": -0.407, "standard_error": 0.08, "cells": 128, "mean_from_the_stack_with_no_layer": -0.143}, "r2SCAN": {"vacuum_step_hafnia_less_silica_eV": -0.844, "slab_gap_eV": 4.377, "highest_filled_state_shares": {"O": 0.94, "Si": 0.02, "Hf": 0.02, "Ca": 0.0, "Al": 0.01}, "lowest_empty_state_shares": {"O": 0.39, "Si": 0.0, "Hf": 0.61, "Ca": 0.0, "Al": 0.0}, "threshold_shift_V": -0.432, "largest_force_left_eV_per_angstrom": 0.115, "dopants": {"Al": {"effective_coordination_number": 3.91, "oxygen_bond_angstrom": 1.768, "share_of_its_oxygens_on_Si": 0.42, "share_of_its_oxygens_on_Hf": 0.42}, "Ca": {"effective_coordination_number": 3.81, "oxygen_bond_angstrom": 2.31, "share_of_its_oxygens_on_Si": 0.33, "share_of_its_oxygens_on_Hf": 0.6}}, "Si_O_Si_bridges": 42, "oxygens_on_one_Si": 12, "O_O_bonds": 0}, "structure_from_the_learned_potentials": {"cell_angstrom": [10.5, 10.5, 29.0], "elements": "O O O O O O Si O Si Si Si O O O O O Si Si Si O O O O O O Si Si Si O O O Si O O O O Si O O O O Si O O O O Si Si O O Si Si O O Si O O O O O Si Si Si Si O O O Si O O O Si O O Hf O O Hf Hf Hf O O O Hf O O O O Hf O O O Hf O O Hf O O O O Hf O Hf O O Hf O O O O O O Hf Hf Hf O Hf Hf O O O Hf Hf O Hf O O O Hf O Hf O O O O O O O O Hf Hf O O Hf Ca O O Ca Al Al O Ca O O O Ca Al O O O O Al", "tags": "010001100100101110101101100111011110100001101111011100001100000110101010222211121121122122122121222111221222211122111111122211121211212121222211111111111111111111", "positions_angstrom": [[2.609, 7.785, 8.432], [5.759, 4.689, 12.536], [5.663, 5.964, 8.649], [4.306, 8.141, 6.484], [8.296, 1.01, 6.321], [7.994, 0.727, 12.82], [8.491, 1.888, 16.207], [8.242, 5.737, 7.644], [5.286, 4.387, 8.583], [8.862, 2.048, 13.286], [10.488, 8.053, 6.598], [6.395, 3.799, 7.574], [1.056, 4.532, 10.454], [2.153, 3.563, 5.864], [5.605, 3.658, 10.039], [1.288, 9.872, 9.536], [2.089, 4.562, 11.669], [8.825, 5.439, 6.158], [1.266, 8.26, 9.25], [3.838, 4.085, 7.921], [4.44, 0.8, 10.369], [2.508, 6.038, 12.109], [0.274, 1.742, 6.154], [1.579, 3.869, 13.051], [4.535, 7.628, 14.001], [6.728, 1.001, 6.651], [0.624, 3.317, 6.398], [4.586, 8.469, 12.62], [7.664, 7.095, 9.893], [9.54, 0.275, 10.816], [6.477, 1.127, 8.279], [5.65, 0.254, 9.442], [5.145, 2.2, 12.372], [6.93, 0.102, 10.466], [10.4, 1.665, 13.306], [6.797, 8.0, 7.668], [0.253, 3.476, 9.509], [1.538, 8.068, 6.08], [9.853, 0.628, 8.348], [2.889, 5.972, 6.409], [6.051, 10.086, 6.227], [1.808, 7.496, 12.116], [2.734, 1.165, 12.556], [4.785, 4.361, 5.504], [3.068, 8.52, 12.021], [9.202, 3.615, 9.605], [4.204, 0.88, 11.999], [0.2, 0.551, 9.71], [9.567, 6.902, 5.86], [0.858, 1.994, 9.98], [8.172, 10.291, 11.523], [7.275, 7.477, 11.414], [9.976, 4.324, 5.828], [4.895, 9.647, 8.549], [7.15, 6.618, 8.461], [6.222, 2.207, 5.667], [0.94, 7.646, 13.462], [1.01, 7.612, 10.702], [7.487, 4.775, 5.395], [0.604, 3.731, 7.952], [3.409, 4.463, 6.387], [5.507, 8.925, 7.23], [6.265, 3.812, 5.953], [4.985, 3.686, 11.629], [8.87, 10.323, 18.255], [0.049, 7.833, 8.25], [7.799, 6.329, 12.324], [2.859, 7.511, 6.849], [5.698, 7.884, 11.581], [9.984, 9.557, 6.249], [8.308, 3.236, 12.346], [9.77, 0.587, 6.742], [8.875, 3.571, 21.591], [1.882, 8.822, 21.598], [7.125, 10.236, 22.076], [3.625, 1.176, 23.605], [10.013, 1.362, 16.409], [3.656, 0.511, 17.994], [1.668, 3.525, 19.486], [5.377, 2.323, 23.179], [3.928, 4.632, 14.832], [10.367, 2.342, 19.291], [3.631, 8.867, 23.556], [6.963, 0.849, 18.32], [2.242, 2.549, 15.029], [1.878, 6.1, 21.788], [7.128, 6.427, 23.6], [0.119, 4.753, 20.01], [7.127, 4.986, 22.075], [1.878, 3.572, 21.594], [6.58, 5.609, 15.077], [5.38, 3.569, 21.592], [3.626, 10.235, 22.08], [7.147, 4.83, 19.946], [8.877, 8.82, 21.594], [0.273, 0.746, 18.155], [0.128, 6.426, 23.603], [5.376, 0.849, 21.791], [7.127, 1.177, 23.601], [7.222, 7.658, 18.916], [7.696, 4.87, 13.558], [9.428, 5.409, 14.18], [8.876, 2.324, 23.176], [3.628, 3.618, 23.55], [3.611, 4.425, 19.892], [1.879, 7.571, 23.18], [1.878, 0.85, 21.79], [0.126, 1.178, 23.603], [3.629, 6.425, 23.601], [8.338, 2.644, 14.747], [3.904, 7.312, 19.5], [7.188, 2.283, 19.745], [0.127, 10.237, 22.079], [3.628, 4.986, 22.074], [8.862, 8.759, 19.486], [1.804, 9.864, 17.821], [0.329, 6.209, 17.478], [5.571, 3.572, 19.476], [9.172, 5.146, 17.879], [3.56, 9.909, 19.866], [1.905, 4.756, 17.925], [5.378, 7.572, 23.176], [1.877, 2.323, 23.178], [0.126, 8.868, 23.554], [3.634, 5.894, 18.087], [5.083, 1.97, 18.24], [4.432, 6.86, 16.503], [8.877, 0.847, 21.788], [1.863, 8.576, 19.391], [5.376, 8.82, 21.592], [5.508, 8.581, 19.521], [7.074, 9.988, 20.023], [5.378, 6.098, 21.786], [7.242, 0.849, 16.282], [7.125, 8.869, 23.551], [5.454, 9.865, 18.032], [7.127, 3.62, 23.552], [3.72, 0.225, 16.08], [0.124, 3.619, 23.55], [0.127, 4.987, 22.076], [8.878, 7.572, 23.179], [8.878, 6.099, 21.789], [0.263, 9.966, 19.944], [8.822, 3.73, 19.332], [4.46, 2.128, 15.128], [3.44, 3.82, 11.223], [8.121, 2.755, 17.544], [7.634, 2.553, 10.263], [4.898, 6.094, 14.946], [2.226, 4.307, 14.786], [8.172, 8.756, 11.858], [7.185, 5.999, 17.238], [5.356, 4.818, 17.939], [2.107, 7.338, 17.748], [10.457, 7.559, 19.088], [2.982, 8.542, 15.82], [0.076, 6.597, 14.622], [4.878, 10.096, 12.764], [2.182, 1.847, 18.476], [1.302, 5.606, 15.489], [10.076, 7.389, 16.117], [1.553, 2.08, 13.48]]}, "structure_after_r2SCAN": {"cell_angstrom": [10.5, 10.5, 29.0], "elements": "O O O O O O Si O Si Si Si O O O O O Si Si Si O O O O O O Si Si Si O O O Si O O O O Si O O O O Si O O O O Si Si O O Si Si O O Si O O O O O Si Si Si Si O O O Si O O O Si O O Hf O O Hf Hf Hf O O O Hf O O O O Hf O O O Hf O O Hf O O O O Hf O Hf O O Hf O O O O O O Hf Hf Hf O Hf Hf O O O Hf Hf O Hf O O O Hf O Hf O O O O O O O O Hf Hf O O Hf Ca O O Ca Al Al O Ca O O O Ca Al O O O O Al", "tags": "010001100100101110101101100111011110100001101111011100001100000110101010222211121121122122122121222111221222211122111111122211121211212121222211111111111111111111", "positions_angstrom": [[2.609, 7.785, 8.432], [5.834, 4.617, 12.51], [5.663, 5.964, 8.649], [4.306, 8.141, 6.484], [8.296, 1.01, 6.321], [8.031, 0.658, 12.792], [8.78, 1.608, 16.105], [8.242, 5.737, 7.644], [5.286, 4.387, 8.583], [8.978, 1.929, 13.233], [10.488, 8.053, 6.598], [6.395, 3.799, 7.574], [1.063, 4.491, 10.464], [2.153, 3.563, 5.864], [5.618, 3.63, 10.017], [1.31, 9.862, 9.511], [2.1, 4.5, 11.676], [8.825, 5.439, 6.158], [1.268, 8.249, 9.255], [3.838, 4.085, 7.921], [4.484, 0.794, 10.36], [2.47, 5.979, 12.142], [0.274, 1.742, 6.154], [1.65, 3.744, 13.042], [4.658, 7.501, 13.935], [6.728, 1.001, 6.651], [0.624, 3.317, 6.398], [4.647, 8.385, 12.58], [7.72, 7.078, 9.865], [9.562, 0.211, 10.788], [6.477, 1.127, 8.279], [5.675, 0.234, 9.433], [5.164, 2.152, 12.37], [6.961, 0.044, 10.435], [10.504, 1.501, 13.204], [6.797, 8.0, 7.668], [0.256, 3.454, 9.506], [1.538, 8.068, 6.08], [9.853, 0.628, 8.348], [2.889, 5.972, 6.409], [6.051, 10.086, 6.227], [1.822, 7.458, 12.136], [2.781, 1.04, 12.514], [4.785, 4.361, 5.504], [3.116, 8.438, 12.028], [9.204, 3.59, 9.595], [4.263, 0.81, 11.991], [0.215, 0.531, 9.696], [9.567, 6.902, 5.86], [0.865, 1.974, 9.968], [8.197, 10.23, 11.496], [7.311, 7.432, 11.381], [9.976, 4.324, 5.828], [4.895, 9.647, 8.549], [7.15, 6.618, 8.461], [6.222, 2.207, 5.667], [0.983, 7.624, 13.5], [1.035, 7.609, 10.715], [7.487, 4.775, 5.395], [0.604, 3.731, 7.952], [3.409, 4.463, 6.387], [5.507, 8.925, 7.23], [6.265, 3.812, 5.953], [5.017, 3.637, 11.615], [9.167, 10.046, 18.139], [0.049, 7.833, 8.25], [7.839, 6.272, 12.27], [2.859, 7.511, 6.849], [5.726, 7.812, 11.5], [9.984, 9.557, 6.249], [8.423, 3.127, 12.305], [9.77, 0.587, 6.742], [9.166, 3.262, 21.45], [2.173, 8.513, 21.457], [7.416, 9.926, 21.936], [3.916, 0.867, 23.465], [10.312, 1.098, 16.281], [3.95, 0.244, 17.883], [1.955, 3.246, 19.338], [5.668, 2.014, 23.038], [4.045, 4.518, 14.811], [10.662, 2.049, 19.159], [3.921, 8.558, 23.416], [7.249, 0.556, 18.183], [2.36, 2.428, 14.996], [2.169, 5.791, 21.648], [7.419, 6.117, 23.46], [0.412, 4.468, 19.856], [7.418, 4.676, 21.934], [2.168, 3.263, 21.453], [6.739, 5.433, 14.999], [5.671, 3.26, 21.452], [3.917, 9.926, 21.939], [7.428, 4.533, 19.803], [9.168, 8.51, 21.454], [0.569, 0.462, 18.027], [0.419, 6.117, 23.462], [5.666, 0.539, 21.65], [7.418, 0.868, 23.46], [7.503, 7.379, 18.785], [7.833, 4.785, 13.454], [9.569, 5.314, 14.049], [9.167, 2.014, 23.036], [3.919, 3.308, 23.41], [3.893, 4.145, 19.739], [2.17, 7.262, 23.04], [2.168, 0.54, 21.649], [0.417, 0.868, 23.463], [3.92, 6.115, 23.461], [8.553, 2.48, 14.725], [4.203, 7.018, 19.37], [7.436, 1.977, 19.628], [0.418, 9.927, 21.938], [3.918, 4.676, 21.934], [9.14, 8.472, 19.351], [2.103, 9.57, 17.676], [0.558, 5.919, 17.434], [5.852, 3.303, 19.321], [9.429, 4.802, 17.761], [3.848, 9.616, 19.738], [2.186, 4.45, 17.746], [5.669, 7.263, 23.036], [2.168, 2.013, 23.038], [0.417, 8.559, 23.414], [3.904, 5.622, 17.948], [5.363, 1.723, 18.049], [4.667, 6.706, 16.428], [9.168, 0.538, 21.648], [2.141, 8.292, 19.277], [5.666, 8.511, 21.451], [5.79, 8.295, 19.381], [7.359, 9.691, 19.881], [5.669, 5.788, 21.646], [7.573, 0.53, 16.162], [7.416, 8.559, 23.41], [5.728, 9.596, 17.898], [7.418, 3.31, 23.412], [3.951, 0.06, 15.963], [0.415, 3.31, 23.409], [0.418, 4.678, 21.935], [9.169, 7.263, 23.039], [9.169, 5.79, 21.648], [0.56, 9.685, 19.802], [9.098, 3.411, 19.219], [4.588, 2.077, 15.186], [3.479, 3.82, 11.211], [8.393, 2.437, 17.457], [7.647, 2.502, 10.237], [5.072, 5.956, 14.861], [2.346, 4.179, 14.752], [8.193, 8.703, 11.854], [7.505, 5.764, 17.11], [5.635, 4.56, 17.78], [2.344, 7.041, 17.665], [10.736, 7.261, 19.043], [3.166, 8.363, 15.768], [0.154, 6.5, 14.623], [4.957, 10.01, 12.705], [2.473, 1.558, 18.368], [1.423, 5.493, 15.41], [10.119, 7.12, 16.186], [1.636, 1.953, 13.467]]}, "run_times": ["melt and quench of 2 cells with the learned potential PET-MAD, 64 runs (162 atoms): 1,917 to 4,628 s each on 4 vCPUs (AMD EPYC, Intel Xeon).", "r²SCAN relaxation, 128 runs (162 atoms): 103 to 1,247 s each on 16 vCPUs (AMD EPYC, Intel Xeon).", "HSE06 single point, 4 runs (162 atoms): 404 to 486 s each on 16 vCPUs (AMD EPYC)."]}